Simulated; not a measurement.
{"formula": "CoCuAs", "space_group": "P4/nmm", "property": "Bader charges", "method": {"name": "r²SCAN, with Bader's analysis of the density", "program": "our DFT code", "known_error": "In our tests on over 100 crystals, our DFT code's and VASP's mean charges of an element differed by 0.01 e in the median, and by about 0.3 e at most, in perchlorates, where our DFT code's match a calculation with all the electrons."}, "notes": ["A Bader charge is not an oxidation state: in a salt it's usually smaller, and in an alloy it also counts how the atoms share the space.", "Our own script averages the atoms' charges, and gives any maximum of the density on a bond between two like atoms of a non-metal or metalloid to those atoms.", "Electrons between the atoms, as in an electride, count as an atom's unless the density has a maximum there.", "The remaining notes are on the crystal's structure and ground state.", "r²SCAN puts the magnetic metals Cr, Fe and Co too low in energy beside many of their compounds, so one that has been made can seem unstable, most of all where that element is among its competing phases.", "r²SCAN can give a metal moments that are too large, or that the real one lacks, and can choose the wrong order."], "structure": {"origin_choice": 2, "cell": {"a": 3.743, "c": 5.608}, "sites": [["Co", "2a", 0.75, 0.25, 0], ["Cu", "2c", 0.25, 0.25, 0.3174], ["As", "2c", 0.25, 0.25, 0.7452]], "relaxed_in": "r²SCAN", "starting_structure": "a calculated one from the Alexandria database"}, "values": {"mean_charges_e": {"Co": 0.1, "Cu": 0.28, "As": -0.38}, "mean_basin_volumes_Å3": {"Co": 10.4, "Cu": 11.9, "As": 17.0}}, "ground_state": {"method": "r²SCAN", "program": "our DFT code", "energy_above_hull_meV_per_atom": 97, "magnetic_order": "ferromagnetic"}, "run_times": {"this_property": ["Our DFT code, r²SCAN single point with Bader charges (6 atoms, 1,600 k-points, spin-polarised): 97 s on 4 vCPUs (Intel Xeon)."]}}